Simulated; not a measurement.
{"formula": "Ca2LaRuO6", "space_group": "P-1", "property": "altermagnetism and spin splitting", "method": {"name": "r²SCAN", "program": "dft", "known_error": "Its classing of a given order agreed with a second analysis for all 137 antiferromagnets in our tests, so it is as sure as the calculated order and structure."}, "notes": ["These values belong to the calculated collinear order, which may well not be the real one, and another order would have others.", "The remaining notes are on the crystal's structure and ground state.", "r²SCAN can choose the wrong magnetic order, or give one to a crystal that really has none."], "caution": "The crystal's structure or ground state is in some doubt; see the notes after the results.", "values": {"is_altermagnet": false, "largest_spin_moment_within_a_sphere_μB": 1.6}, "structure": {"cell": {"a": 5.601, "b": 5.851, "c": 8.095, "alpha": 89.43, "beta": 89.76, "gamma": 89.95}, "sites": [["Ca", "1a", 0, 0, 0], ["Ca", "1h", 0.5, 0.5, 0.5], ["Ca", "2i", 0.0166, 0.553, 0.2445], ["La", "2i", 0.4868, 0.0577, 0.2521], ["Ru", "1b", 0, 0, 0.5], ["Ru", "1e", 0.5, 0.5, 0], ["O", "2i", 0.0992, 0.0545, 0.7285], ["O", "2i", 0.176, 0.2754, 0.43], ["O", "2i", 0.2221, 0.3158, 0.058], ["O", "2i", 0.2912, 0.8243, 0.4598], ["O", "2i", 0.3269, 0.7815, 0.0579], ["O", "2i", 0.3863, 0.5389, 0.772]], "relaxed_in": "r²SCAN", "starting_structure": "a calculated one from the Alexandria database"}, "ground_state": {"method": "r²SCAN", "program": "dft", "energy_above_hull_meV_per_atom": 0, "magnetic_order": "antiferromagnetic"}, "notes_on_the_results": {"notes": ["In the calculated order, spins are opposed in all of the Ru1–Ru1 pairs at 5.60 Å and in all of the Ru2–Ru2 pairs at 5.60 Å. An element's sites are numbered as they come in the structure. The real crystal's pattern can be another.", "It isn't an altermagnet, since a translation takes one spin's atoms to the other's, which makes the two spins' bands the same at every k-point. None of the orders that were searched is one.", "The remaining notes are on the crystal's structure and ground state.", "Without a U, the gap in r²SCAN of a compound with moments on an open d shell can be several times too narrow.", "The ground state leaves out spin–orbit coupling, which is strong on Ru, and can change or remove the moments, and with them the order and any gap."]}}